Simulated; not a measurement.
{"formula": "Ti3MnN", "space_group": "Cmcm", "property": "magnetic moments under pressure", "method": {"name": "r²SCAN, from cells of slightly less and more volume with the shape and atoms relaxed, at 0 K", "program": "dft", "known_error": "In our tests of r²SCAN on three strongly magnetic metals, the net moment's fall with pressure was within 12% of the measured one in two of them, but three times too small in YFe₂, and in 29 crystals whose d ln m/d ln V was 1 or more, another meta-GGA found no magnetic order in half, and typically differed by a factor of two in the rest."}, "notes": ["The remaining notes are on the crystal's structure and ground state.", "A non-collinear magnetic order, of which none was calculated, may be lower.", "r²SCAN can give a metal moments that are too large, or that the real one lacks, and can choose the wrong order."], "caution": "The crystal's structure or ground state is in some doubt; see the notes after the results.", "structure": {"cell": {"a": 2.981, "b": 10.984, "c": 8.359}, "sites": [["Ti", "4c", 0, 0.0311, 0.25], ["Ti", "8f", 0, 0.3732, 0.0315], ["Mn", "4c", 0, 0.744, 0.25], ["N", "4a", 0, 0, 0]], "relaxed_in": "r²SCAN", "starting_structure": "a calculated one from the Open Quantum Materials Database"}, "values": {"log_moment_slope_with_log_volume": 1.12, "hydrostatic_bulk_modulus_GPa": 132}, "ground_state": {"method": "r²SCAN", "program": "dft", "energy_above_hull_meV_per_atom": 61, "magnetic_order": "antiferromagnetic"}, "notes_on_the_results": {"notes": ["With 2% less and more volume (steps of 0.02 in ln V), and the shape and atoms relaxed, in the same magnetic order, the pressure changes by +2.74 and −2.54 GPa, which is a bulk modulus of 132 GPa. Each 1% of volume changes a by 0.27%, b by 0.35% and c by 0.38%.", "The integral of the spin density's size, which is 0.96 μB per atom, changes by −2.32% when squeezed and by +2.15% when stretched, so d ln m/d ln V is 1.12.", "The remaining notes are on the crystal's structure and ground state.", "In its magnetic order, a distortion strains the crystal by up to 0.7% and shifts atoms by up to 0.06 Å, which is averaged out in the structure that is given."]}, "run_times": {"this_property": ["r²SCAN relaxation in a fixed cell, 7 runs (20 atoms, 350 k-points, spin-polarised): from 88 s (3 steps) to 2.3 min (4 steps) on 16 vCPUs (Intel Xeon), summing to 12 min."]}}